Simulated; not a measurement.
{"formula": "NaNiO2", "space_group": "C2/m", "property": "effective masses", "method": {"name": "r²SCAN+U without spin–orbit coupling or phonons, as the bare bands' conductivity masses, averaged over each edge's carriers at 300 K", "program": "The DFT code and BoltzTraP2 26.3.1", "known_error": "We have no test on magnets, whose masses depend strongly on the functional and the U."}, "notes": ["A carrier's mass is the harmonic mean over directions.", "The distance to the next band is the least at one k-point, among the states within 0.1 eV of the edge.", "The moments are held in their order, which a real crystal may have lost at 300 K. Another order, even of nearly the same energy, can halve or double a heavy mass.", "These masses can depend strongly on the U, and with the same U two codes differed by a quarter in one of our tests. Real carriers in such a crystal may hop as small polarons, which are left out.", "The remaining notes are on the crystal's structure and ground state.", "In our tests on oxides, the gap in r²SCAN with a U missed measured ones by 0.5 eV on average, and was about as often too wide as too narrow.", "r²SCAN+U can choose the wrong magnetic order, or give one to a crystal that really has none."], "caution": "Some of these results are doubtful; see the notes after them.", "values": {"electron_mass_mₑ": 1.7, "electron_masses_by_direction_mₑ": {"along b": 0.83, "at 32° from the normal to the ab plane": 2.0, "at 32° from a": 14}, "electron_density_of_states_mass_mₑ": 4.0, "effective_density_of_conduction_states_at_300_K_per_cm3": 2e+20, "distance_to_the_next_conduction_band_of_its_spin_eV": 1.53, "hole_mass_mₑ": 2.3, "hole_masses_by_direction_mₑ": {"at 2° from a": 1.2, "along b": 2.5, "at 2° from the normal to the ab plane": 13}, "hole_density_of_states_mass_mₑ": 4.1, "effective_density_of_valence_states_at_300_K_per_cm3": 2.1e+20, "distance_to_the_next_valence_band_of_its_spin_eV": 0.87}, "structure": {"cell": {"a": 5.338, "b": 2.831, "c": 5.572, "beta": 110.92}, "sites": [["Na", "2a", 0, 0, 0], ["Ni", "2d", 0, 0.5, 0.5], ["O", "4i", 0.2136, 0, 0.6975]], "relaxed_in": "r²SCAN+U (U = 2.4 eV on Ni)", "starting_structure": "a measured one from the Crystallography Open Database"}, "ground_state": {"method": "r²SCAN+U", "program": "dft", "energy_above_hull_meV_per_atom": 0, "magnetic_order": "antiferromagnetic"}, "notes_on_the_results": {"notes": ["The gap of these bands, 0.73 eV, is well under HSE06's, 2.25, but HSE06 can overstate the gaps of such compounds, so either may be the nearer.", "The magnetic cell is twice as large as the crystal's primitive cell. That folds the bands, so the next band can be the same one, brought from another wavevector."]}, "run_times": {"this_property": ["r²SCAN+U single point with band energies, 6 runs (8 atoms, 490 k-points, spin-polarised): from 6 s (bands at 1 k-point) to 15 s (bands at 320 k-points) on 16 vCPUs (AMD EPYC), summing to 64 s.", "BoltzTraP2, band interpolation and Boltzmann transport (8 atoms, 4 bands, 697 irreducible k-points): 17 s on 4 vCPUs (AMD EPYC).", "Together these used 18 vCPU-minutes."]}}